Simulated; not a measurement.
{"series": "On CdF₂(111), one Cd atom takes one CH₃ after another", "what_changes": "their number", "about": "These values are gathered from the members' own records, and the series may have further members that aren't given here. A pair of members is compared in the methods that have both. The methods disagree on it if two put it in opposite orders, each by more than any stated margin, and it's otherwise too close to tell if one is within that margin. Signs are counted likewise. A percentage is null where the mean size is within the margin. Agreement between methods doesn't show that they're right.", "quantities": [{"quantity": "the energy to take up the last ligand from its acid, in eV", "methods_and_checks": ["A model of a step in thermal atomic layer etching. Materials and reagents are varied systematically, so this pair needn't be a known or workable etch. Each value is the energy of its equation's right side less the left, so a large positive one is a very unfavourable step. What isn't in square brackets is a gas. Each gas is the one written molecule, though some would condense or form dimers, as those of Al and Ga do strongly. Plane-wave PAW DFT, with no zero-point terms. Learned potentials proposed the structures, r²SCAN+rVV10 converged them, and any other method is a single point on those. RPBE has no dispersion term, so can put a state that dispersion binds, as it does a large adsorbed molecule, far too high. This sort missed our check against the temperatures at which chlorosilanes and TiCl₄ begin to etch fluoride powders, which tests only an order. Over 17 cases, the energy of an atom's whole removal from one flat face in r²SCAN+rVV10 put 28 of 38 like pairs (74%) in the measured order, where the mark was 75% and chance gives 50%. Those cases rest on seven slabs, and no other ligand or sort of surface was tested. With two or more ligands on the atom, one search alone can miss a far lower form. "], "members": [{"member": "1", "note": "[surface] + CH₄ → [Cd with 1 CH₃] + HF. By a learned potential, the surface with 1 CH₃ on its Cd atom and 1 F fewer is metastable by about 1.4 eV.", "r²SCAN+rVV10": 2.14, "HSE06-D3(BJ)": 1.91, "rev-vdW-DF2": 1.9, "RPBE": 2.04, "ωB97M-V": 2.13}, {"member": "2", "note": "[Cd with 1 CH₃] + CH₄ → [Cd with 2 CH₃] + HF. With 2 CH₃, a ligand is mainly bonded to a neighbouring Cd atom. By a learned potential, the surface with 2 CH₃ on its Cd atom and 2 F fewer is metastable by about 3.8 eV.", "r²SCAN+rVV10": 2.53, "HSE06-D3(BJ)": 2.16, "rev-vdW-DF2": 2.02, "RPBE": 1.69, "ωB97M-V": 2.55}], "agreement": {"margin": 0.03, "all methods but RPBE": {"on_each_member's_sign": {"agree": 2, "disagree": 0}, "on_each_pair's_order": {"agree": 1, "disagree": 0}}, "all methods": {"on_each_member's_sign": {"agree": 2, "disagree": 0}, "on_each_pair's_order": {"agree": 0, "disagree": 1}}, "HSE06-D3(BJ) against r²SCAN+rVV10": {"on_each_member's_sign": {"agree": 2, "disagree": 0}, "on_each_pair's_order": {"agree": 1, "disagree": 0}, "mean_difference": -0.3, "mean_absolute_difference_as_percent_of_the_mean_size": 12.8, "mean_absolute_difference_in_changes_between_members_as_percent_of_their_mean_size": 35.9}, "rev-vdW-DF2 against r²SCAN+rVV10": {"on_each_member's_sign": {"agree": 2, "disagree": 0}, "on_each_pair's_order": {"agree": 1, "disagree": 0}, "mean_difference": -0.375, "mean_absolute_difference_as_percent_of_the_mean_size": 16.1, "mean_absolute_difference_in_changes_between_members_as_percent_of_their_mean_size": 69.2}, "ωB97M-V against r²SCAN+rVV10": {"on_each_member's_sign": {"agree": 2, "disagree": 0}, "on_each_pair's_order": {"agree": 1, "disagree": 0}, "mean_difference": 0.005, "mean_absolute_difference_as_percent_of_the_mean_size": 0.6, "mean_absolute_difference_in_changes_between_members_as_percent_of_their_mean_size": 7.7}, "RPBE against r²SCAN+rVV10": {"on_each_member's_sign": {"agree": 2, "disagree": 0}, "on_each_pair's_order": {"agree": 0, "disagree": 1}, "mean_difference": -0.47, "mean_absolute_difference_as_percent_of_the_mean_size": 20.1, "mean_absolute_difference_in_changes_between_members_as_percent_of_their_mean_size": 189.7}}}, {"quantity": "the energy for the atom to leave with its ligands, in eV", "methods_and_checks": ["A model of a step in thermal atomic layer etching. Materials and reagents are varied systematically, so this pair needn't be a known or workable etch. Each value is the energy of its equation's right side less the left, so a large positive one is a very unfavourable step. What isn't in square brackets is a gas. Each gas is the one written molecule, though some would condense or form dimers, as those of Al and Ga do strongly. Plane-wave PAW DFT, with no zero-point terms. Learned potentials proposed the structures, r²SCAN+rVV10 converged them, and any other method is a single point on those. RPBE has no dispersion term, so can put a state that dispersion binds, as it does a large adsorbed molecule, far too high. This sort missed our check against the temperatures at which chlorosilanes and TiCl₄ begin to etch fluoride powders, which tests only an order. Over 17 cases, the energy of an atom's whole removal from one flat face in r²SCAN+rVV10 put 28 of 38 like pairs (74%) in the measured order, where the mark was 75% and chance gives 50%. Those cases rest on seven slabs, and no other ligand or sort of surface was tested. With two or more ligands on the atom, one search alone can miss a far lower form. "], "members": [{"member": "1", "note": "[Cd with 1 CH₃] → [vacancy] + CdF(CH₃). By a learned potential, the surface with 1 CH₃ on its Cd atom and 1 F fewer is metastable by about 1.4 eV.", "r²SCAN+rVV10": 3.11, "HSE06-D3(BJ)": 2.66, "rev-vdW-DF2": 2.27, "RPBE": 0.82, "ωB97M-V": 3.03}, {"member": "2", "note": "[Cd with 2 CH₃] → [vacancy] + Cd(CH₃)₂. With 2 CH₃, a ligand is mainly bonded to a neighbouring Cd atom. By a learned potential, the surface with 2 CH₃ on its Cd atom and 2 F fewer is metastable by about 3.8 eV.", "r²SCAN+rVV10": 1.61, "HSE06-D3(BJ)": 1.39, "rev-vdW-DF2": 1.23, "RPBE": 0.13, "ωB97M-V": 1.42}], "agreement": {"margin": 0.03, "all methods but RPBE": {"on_each_member's_sign": {"agree": 2, "disagree": 0}, "on_each_pair's_order": {"agree": 1, "disagree": 0}}, "all methods": {"on_each_member's_sign": {"agree": 2, "disagree": 0}, "on_each_pair's_order": {"agree": 1, "disagree": 0}}, "HSE06-D3(BJ) against r²SCAN+rVV10": {"on_each_member's_sign": {"agree": 2, "disagree": 0}, "on_each_pair's_order": {"agree": 1, "disagree": 0}, "mean_difference": -0.335, "mean_absolute_difference_as_percent_of_the_mean_size": 14.2, "mean_absolute_difference_in_changes_between_members_as_percent_of_their_mean_size": 15.3}, "rev-vdW-DF2 against r²SCAN+rVV10": {"on_each_member's_sign": {"agree": 2, "disagree": 0}, "on_each_pair's_order": {"agree": 1, "disagree": 0}, "mean_difference": -0.61, "mean_absolute_difference_as_percent_of_the_mean_size": 25.8, "mean_absolute_difference_in_changes_between_members_as_percent_of_their_mean_size": 30.7}, "ωB97M-V against r²SCAN+rVV10": {"on_each_member's_sign": {"agree": 2, "disagree": 0}, "on_each_pair's_order": {"agree": 1, "disagree": 0}, "mean_difference": -0.135, "mean_absolute_difference_as_percent_of_the_mean_size": 5.7, "mean_absolute_difference_in_changes_between_members_as_percent_of_their_mean_size": 7.3}, "RPBE against r²SCAN+rVV10": {"on_each_member's_sign": {"agree": 2, "disagree": 0}, "on_each_pair's_order": {"agree": 1, "disagree": 0}, "mean_difference": -1.89, "mean_absolute_difference_as_percent_of_the_mean_size": 79.9, "mean_absolute_difference_in_changes_between_members_as_percent_of_their_mean_size": 54.0}}}, {"quantity": "the energy of the whole removal from this site, in eV", "methods_and_checks": ["A model of a step in thermal atomic layer etching. Materials and reagents are varied systematically, so this pair needn't be a known or workable etch. Each value is the energy of its equation's right side less the left, so a large positive one is a very unfavourable step. What isn't in square brackets is a gas. Each gas is the one written molecule, though some would condense or form dimers, as those of Al and Ga do strongly. Plane-wave PAW DFT, with no zero-point terms. Learned potentials proposed the structures, r²SCAN+rVV10 converged them, and any other method is a single point on those. RPBE has no dispersion term, so can put a state that dispersion binds, as it does a large adsorbed molecule, far too high. This sort missed our check against the temperatures at which chlorosilanes and TiCl₄ begin to etch fluoride powders, which tests only an order. Over 17 cases, the energy of an atom's whole removal from one flat face in r²SCAN+rVV10 put 28 of 38 like pairs (74%) in the measured order, where the mark was 75% and chance gives 50%. Those cases rest on seven slabs, and no other ligand or sort of surface was tested. With two or more ligands on the atom, one search alone can miss a far lower form. "], "members": [{"member": "1", "note": "[surface] + CH₄ → [vacancy] + CdF(CH₃) + HF.", "r²SCAN+rVV10": 5.25, "HSE06-D3(BJ)": 4.57, "rev-vdW-DF2": 4.17, "RPBE": 2.86, "ωB97M-V": 5.15}, {"member": "2", "note": "[surface] + 2 CH₄ → [vacancy] + Cd(CH₃)₂ + 2 HF.", "r²SCAN+rVV10": 6.28, "HSE06-D3(BJ)": 5.46, "rev-vdW-DF2": 5.14, "RPBE": 3.86, "ωB97M-V": 6.1}], "agreement": {"margin": 0.03, "all methods but RPBE": {"on_each_member's_sign": {"agree": 2, "disagree": 0}, "on_each_pair's_order": {"agree": 1, "disagree": 0}}, "all methods": {"on_each_member's_sign": {"agree": 2, "disagree": 0}, "on_each_pair's_order": {"agree": 1, "disagree": 0}}, "HSE06-D3(BJ) against r²SCAN+rVV10": {"on_each_member's_sign": {"agree": 2, "disagree": 0}, "on_each_pair's_order": {"agree": 1, "disagree": 0}, "mean_difference": -0.75, "mean_absolute_difference_as_percent_of_the_mean_size": 13.0, "mean_absolute_difference_in_changes_between_members_as_percent_of_their_mean_size": 13.6}, "rev-vdW-DF2 against r²SCAN+rVV10": {"on_each_member's_sign": {"agree": 2, "disagree": 0}, "on_each_pair's_order": {"agree": 1, "disagree": 0}, "mean_difference": -1.11, "mean_absolute_difference_as_percent_of_the_mean_size": 19.3, "mean_absolute_difference_in_changes_between_members_as_percent_of_their_mean_size": 5.8}, "ωB97M-V against r²SCAN+rVV10": {"on_each_member's_sign": {"agree": 2, "disagree": 0}, "on_each_pair's_order": {"agree": 1, "disagree": 0}, "mean_difference": -0.14, "mean_absolute_difference_as_percent_of_the_mean_size": 2.4, "mean_absolute_difference_in_changes_between_members_as_percent_of_their_mean_size": 7.8}, "RPBE against r²SCAN+rVV10": {"on_each_member's_sign": {"agree": 2, "disagree": 0}, "on_each_pair's_order": {"agree": 1, "disagree": 0}, "mean_difference": -2.41, "mean_absolute_difference_as_percent_of_the_mean_size": 41.7, "mean_absolute_difference_in_changes_between_members_as_percent_of_their_mean_size": 2.9}}}, {"quantity": "the energy of the whole removal from the bulk crystal, in eV", "methods_and_checks": ["A model of a step in thermal atomic layer etching. Materials and reagents are varied systematically, so this pair needn't be a known or workable etch. Each value is the energy of its equation's right side less the left, so a large positive one is a very unfavourable step. What isn't in square brackets is a gas. Each gas is the one written molecule, though some would condense or form dimers, as those of Al and Ga do strongly. Plane-wave PAW DFT, with no zero-point terms. Learned potentials proposed the structures, r²SCAN+rVV10 converged them, and any other method is a single point on those. RPBE has no dispersion term, so can put a state that dispersion binds, as it does a large adsorbed molecule, far too high. This sort missed our check against the temperatures at which chlorosilanes and TiCl₄ begin to etch fluoride powders, which tests only an order. Over 17 cases, the energy of an atom's whole removal from one flat face in r²SCAN+rVV10 put 28 of 38 like pairs (74%) in the measured order, where the mark was 75% and chance gives 50%. Those cases rest on seven slabs, and no other ligand or sort of surface was tested. With two or more ligands on the atom, one search alone can miss a far lower form. "], "members": [{"member": "1", "note": "[Cd's share of the crystal] + CH₄ → CdF(CH₃) + HF.", "r²SCAN+rVV10": 3.78, "HSE06-D3(BJ)": 3.3, "rev-vdW-DF2": 2.91, "RPBE": 1.95, "ωB97M-V": 3.64}, {"member": "2", "note": "[Cd's share of the crystal] + 2 CH₄ → Cd(CH₃)₂ + 2 HF.", "r²SCAN+rVV10": 4.81, "HSE06-D3(BJ)": 4.19, "rev-vdW-DF2": 3.89, "RPBE": 2.95, "ωB97M-V": 4.58}], "agreement": {"margin": 0.03, "all methods but RPBE": {"on_each_member's_sign": {"agree": 2, "disagree": 0}, "on_each_pair's_order": {"agree": 1, "disagree": 0}}, "all methods": {"on_each_member's_sign": {"agree": 2, "disagree": 0}, "on_each_pair's_order": {"agree": 1, "disagree": 0}}, "HSE06-D3(BJ) against r²SCAN+rVV10": {"on_each_member's_sign": {"agree": 2, "disagree": 0}, "on_each_pair's_order": {"agree": 1, "disagree": 0}, "mean_difference": -0.55, "mean_absolute_difference_as_percent_of_the_mean_size": 12.8, "mean_absolute_difference_in_changes_between_members_as_percent_of_their_mean_size": 13.6}, "rev-vdW-DF2 against r²SCAN+rVV10": {"on_each_member's_sign": {"agree": 2, "disagree": 0}, "on_each_pair's_order": {"agree": 1, "disagree": 0}, "mean_difference": -0.895, "mean_absolute_difference_as_percent_of_the_mean_size": 20.8, "mean_absolute_difference_in_changes_between_members_as_percent_of_their_mean_size": 4.9}, "ωB97M-V against r²SCAN+rVV10": {"on_each_member's_sign": {"agree": 2, "disagree": 0}, "on_each_pair's_order": {"agree": 1, "disagree": 0}, "mean_difference": -0.185, "mean_absolute_difference_as_percent_of_the_mean_size": 4.3, "mean_absolute_difference_in_changes_between_members_as_percent_of_their_mean_size": 8.7}, "RPBE against r²SCAN+rVV10": {"on_each_member's_sign": {"agree": 2, "disagree": 0}, "on_each_pair's_order": {"agree": 1, "disagree": 0}, "mean_difference": -1.84, "mean_absolute_difference_as_percent_of_the_mean_size": 43.0, "mean_absolute_difference_in_changes_between_members_as_percent_of_their_mean_size": 2.9}}}, {"quantity": "the energy to take up the last ligand from another reagent, in eV", "methods_and_checks": ["A model of a step in thermal atomic layer etching. Materials and reagents are varied systematically, so this pair needn't be a known or workable etch. Each value is the energy of its equation's right side less the left, so a large positive one is a very unfavourable step. What isn't in square brackets is a gas. Each gas is the one written molecule, though some would condense or form dimers, as those of Al and Ga do strongly. Plane-wave PAW DFT, with no zero-point terms. Learned potentials proposed the structures, r²SCAN+rVV10 converged them, and any other method is a single point on those. RPBE has no dispersion term, so can put a state that dispersion binds, as it does a large adsorbed molecule, far too high. This sort missed our check against the temperatures at which chlorosilanes and TiCl₄ begin to etch fluoride powders, which tests only an order. Over 17 cases, the energy of an atom's whole removal from one flat face in r²SCAN+rVV10 put 28 of 38 like pairs (74%) in the measured order, where the mark was 75% and chance gives 50%. Those cases rest on seven slabs, and no other ligand or sort of surface was tested. With two or more ligands on the atom, one search alone can miss a far lower form. "], "members": [{"member": "1", "note": "[surface] + Al(CH₃)₃ → [Cd with 1 CH₃] + AlF(CH₃)₂. By a learned potential, the surface with 1 CH₃ on its Cd atom and 1 F fewer is metastable by about 1.4 eV.", "r²SCAN+rVV10": -0.03, "HSE06-D3(BJ)": -0.13, "rev-vdW-DF2": -0.21, "RPBE": -0.02, "ωB97M-V": 0.01}, {"member": "2", "note": "[Cd with 1 CH₃] + Al(CH₃)₃ → [Cd with 2 CH₃] + AlF(CH₃)₂. With 2 CH₃, a ligand is mainly bonded to a neighbouring Cd atom. By a learned potential, the surface with 2 CH₃ on its Cd atom and 2 F fewer is metastable by about 3.8 eV.", "r²SCAN+rVV10": 0.36, "HSE06-D3(BJ)": 0.12, "rev-vdW-DF2": -0.09, "RPBE": -0.37, "ωB97M-V": 0.43}], "agreement": {"margin": 0.03, "all methods but RPBE": {"on_each_member's_sign": {"agree": 0, "disagree": 1, "too_close_to_tell": 1}, "on_each_pair's_order": {"agree": 1, "disagree": 0}}, "all methods": {"on_each_member's_sign": {"agree": 0, "disagree": 1, "too_close_to_tell": 1}, "on_each_pair's_order": {"agree": 0, "disagree": 1}}, "HSE06-D3(BJ) against r²SCAN+rVV10": {"on_each_member's_sign": {"agree": 1, "disagree": 0, "too_close_to_tell": 1}, "on_each_pair's_order": {"agree": 1, "disagree": 0}, "mean_difference": -0.17, "mean_absolute_difference_as_percent_of_the_mean_size": 87.2, "mean_absolute_difference_in_changes_between_members_as_percent_of_their_mean_size": 35.9}, "rev-vdW-DF2 against r²SCAN+rVV10": {"on_each_member's_sign": {"agree": 0, "disagree": 1, "too_close_to_tell": 1}, "on_each_pair's_order": {"agree": 1, "disagree": 0}, "mean_difference": -0.315, "mean_absolute_difference_as_percent_of_the_mean_size": 161.5, "mean_absolute_difference_in_changes_between_members_as_percent_of_their_mean_size": 69.2}, "ωB97M-V against r²SCAN+rVV10": {"on_each_member's_sign": {"agree": 1, "disagree": 0, "too_close_to_tell": 1}, "on_each_pair's_order": {"agree": 1, "disagree": 0}, "mean_difference": 0.055, "mean_absolute_difference_as_percent_of_the_mean_size": 28.2, "mean_absolute_difference_in_changes_between_members_as_percent_of_their_mean_size": 7.7}, "RPBE against r²SCAN+rVV10": {"on_each_member's_sign": {"agree": 0, "disagree": 1, "too_close_to_tell": 1}, "on_each_pair's_order": {"agree": 0, "disagree": 1}, "mean_difference": -0.36, "mean_absolute_difference_as_percent_of_the_mean_size": 189.7, "mean_absolute_difference_in_changes_between_members_as_percent_of_their_mean_size": 189.7}}}, {"quantity": "the energy of the whole removal from this site by that reagent, in eV", "methods_and_checks": ["A model of a step in thermal atomic layer etching. Materials and reagents are varied systematically, so this pair needn't be a known or workable etch. Each value is the energy of its equation's right side less the left, so a large positive one is a very unfavourable step. What isn't in square brackets is a gas. Each gas is the one written molecule, though some would condense or form dimers, as those of Al and Ga do strongly. Plane-wave PAW DFT, with no zero-point terms. Learned potentials proposed the structures, r²SCAN+rVV10 converged them, and any other method is a single point on those. RPBE has no dispersion term, so can put a state that dispersion binds, as it does a large adsorbed molecule, far too high. This sort missed our check against the temperatures at which chlorosilanes and TiCl₄ begin to etch fluoride powders, which tests only an order. Over 17 cases, the energy of an atom's whole removal from one flat face in r²SCAN+rVV10 put 28 of 38 like pairs (74%) in the measured order, where the mark was 75% and chance gives 50%. Those cases rest on seven slabs, and no other ligand or sort of surface was tested. With two or more ligands on the atom, one search alone can miss a far lower form. "], "members": [{"member": "1", "note": "[surface] + Al(CH₃)₃ → [vacancy] + CdF(CH₃) + AlF(CH₃)₂.", "r²SCAN+rVV10": 3.08, "HSE06-D3(BJ)": 2.53, "rev-vdW-DF2": 2.06, "RPBE": 0.8, "ωB97M-V": 3.04}, {"member": "2", "note": "[surface] + 2 Al(CH₃)₃ → [vacancy] + Cd(CH₃)₂ + 2 AlF(CH₃)₂.", "r²SCAN+rVV10": 1.94, "HSE06-D3(BJ)": 1.38, "rev-vdW-DF2": 0.94, "RPBE": -0.26, "ωB97M-V": 1.86}], "agreement": {"margin": 0.03, "all methods but RPBE": {"on_each_member's_sign": {"agree": 2, "disagree": 0}, "on_each_pair's_order": {"agree": 1, "disagree": 0}}, "all methods": {"on_each_member's_sign": {"agree": 1, "disagree": 1}, "on_each_pair's_order": {"agree": 1, "disagree": 0}}, "HSE06-D3(BJ) against r²SCAN+rVV10": {"on_each_member's_sign": {"agree": 2, "disagree": 0}, "on_each_pair's_order": {"agree": 1, "disagree": 0}, "mean_difference": -0.555, "mean_absolute_difference_as_percent_of_the_mean_size": 22.1, "mean_absolute_difference_in_changes_between_members_as_percent_of_their_mean_size": 0.9}, "rev-vdW-DF2 against r²SCAN+rVV10": {"on_each_member's_sign": {"agree": 2, "disagree": 0}, "on_each_pair's_order": {"agree": 1, "disagree": 0}, "mean_difference": -1.01, "mean_absolute_difference_as_percent_of_the_mean_size": 40.2, "mean_absolute_difference_in_changes_between_members_as_percent_of_their_mean_size": 1.8}, "ωB97M-V against r²SCAN+rVV10": {"on_each_member's_sign": {"agree": 2, "disagree": 0}, "on_each_pair's_order": {"agree": 1, "disagree": 0}, "mean_difference": -0.06, "mean_absolute_difference_as_percent_of_the_mean_size": 2.4, "mean_absolute_difference_in_changes_between_members_as_percent_of_their_mean_size": 3.5}, "RPBE against r²SCAN+rVV10": {"on_each_member's_sign": {"agree": 1, "disagree": 1}, "on_each_pair's_order": {"agree": 1, "disagree": 0}, "mean_difference": -2.24, "mean_absolute_difference_as_percent_of_the_mean_size": 89.2, "mean_absolute_difference_in_changes_between_members_as_percent_of_their_mean_size": 7.0}}}]}